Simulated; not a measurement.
{"series": "Wet etching of Si(OH)₃–NHSi(NH₂)₃, with 3 further water molecules", "what_changes": "the etchant", "about": "These values are gathered from the members' own records, and the series may have further members that aren't given here. A pair of members is compared in the methods that have both. The methods disagree on it if two put it in opposite orders, each by more than any stated margin, and it's otherwise too close to tell if one is within that margin. Signs are counted likewise. A percentage is null where the mean size is within the margin. Agreement between methods doesn't show that they're right.", "quantities": [{"quantity": "the free-energy barrier at 25 °C, in kJ/mol, as the largest rise from the separate reactants, their complex or an intermediate", "methods_and_checks": ["Each cluster is a free molecule, whose name gives the bond that breaks after a dash, or as atoms 1 and 2 of its SMILES, and one step's rate isn't a film's etch rate. The functionals' values are def2-TZVPD single points by PySCF 2.15.1, in SMD water unless another continuum is named, on B3LYP-D4's structures, which a learned potential proposed, and with B3LYP-D4's vibrations. Any CCSD(T) is Psi4 1.11's DLPNO, with MP2's correction to the basis limit and ωB97M-V's solvation. The separate reactants are the cluster alone, and the etchant with its waters, each at 1 mol/L but for water, which is pure. Every method's barrier is along the path whose top is the lowest found by ωB97M-V, though it may start from a minimum beside that path, and every method's highest free energy is on that same path, which needn't be the lowest by the other methods. These calculations missed their check against measurements. ωB97M-V's barriers are 13 kJ/mol (17%) off on average for molecules in water, and order 49 of 53 clearly different pairs rightly, but its differences are about as far off as the measured ones are large. Against films' etch rates it's 27 kJ/mol (30%) off for Si, Ge and their compounds, and 44 (54%) too low for metals' oxides. It orders only 24 of 35 clear pairs of films rightly, and wrongly makes nitride faster than silica in dilute HF, and Ge slower than Si in H₂O₂.", {"for": ["OH⁻", "H₃O⁺ (hydrolysis)", "water, helped by H₃PO₄"], "about": "Water's own path also runs in such a bath, so a barrier above water's doesn't mean that this etchant slows the step."}, {"for": ["HF with H₃O⁺"], "about": "The etchant's parts start together, and the cost of bringing them together from a dilute bath is left out."}], "members": [{"member": "water", "note": "Associative.", "ωB97M-V": 79.1, "PBE0-D3(BJ)": 74.8, "r²SCAN-D4": 65.4, "LC-ωPBE-D3(BJ)": 71.6, "ωB97M-V in C-PCM": 84.2}, {"member": "OH⁻", "note": "Associative.", "ωB97M-V": 54.9, "PBE0-D3(BJ)": 53.6, "LC-ωPBE-D3(BJ)": 57.1, "ωB97M-V in C-PCM": 55.7}, {"member": "H₃O⁺ (hydrolysis)", "note": "Associative.", "ωB97M-V": 52.7, "PBE0-D3(BJ)": 57.9, "r²SCAN-D4": 55.3, "LC-ωPBE-D3(BJ)": 53.8, "ωB97M-V in C-PCM": 53.7}, {"member": "HF", "note": "Associative.", "ωB97M-V": 45.1, "PBE0-D3(BJ)": 56.9, "r²SCAN-D4": 48.4, "LC-ωPBE-D3(BJ)": 52.9, "ωB97M-V in C-PCM": 43.2}, {"member": "F⁻", "note": "Associative.", "ωB97M-V": 72.2, "PBE0-D3(BJ)": 70.6, "r²SCAN-D4": 59.9, "LC-ωPBE-D3(BJ)": 75.2, "ωB97M-V in C-PCM": 70.1}, {"member": "HF₂⁻", "note": "Associative. Its record lists a doubt.", "ωB97M-V": 62.7, "PBE0-D3(BJ)": 66.1, "r²SCAN-D4": 62.9, "LC-ωPBE-D3(BJ)": 66.3, "ωB97M-V in C-PCM": 69.5}, {"member": "HF with H₃O⁺", "note": "Associative. Its zero leaves out the coming together of HF and H₃O⁺ from a dilute bath, whose free energy is +21 kJ/mol by ωB97M-V at 1 mol/L, from three waters round each.", "ωB97M-V": 34.8, "PBE0-D3(BJ)": 42.1, "r²SCAN-D4": 32.7, "LC-ωPBE-D3(BJ)": 37.4, "ωB97M-V in C-PCM": 33.7}, {"member": "H₃PO₄", "note": "Associative.", "ωB97M-V": 51.2, "PBE0-D3(BJ)": 60.8, "LC-ωPBE-D3(BJ)": 51.2, "ωB97M-V in C-PCM": 51.3}, {"member": "water, helped by H₃PO₄", "note": "Associative.", "ωB97M-V": 65.7, "PBE0-D3(BJ)": 67.7, "r²SCAN-D4": 60.1, "LC-ωPBE-D3(BJ)": 60.5, "ωB97M-V in C-PCM": 68.8}]}, {"quantity": "the path's highest free energy above the separate reactants at 25 °C, in kJ/mol", "methods_and_checks": ["Each cluster is a free molecule, whose name gives the bond that breaks after a dash, or as atoms 1 and 2 of its SMILES, and one step's rate isn't a film's etch rate. The functionals' values are def2-TZVPD single points by PySCF 2.15.1, in SMD water unless another continuum is named, on B3LYP-D4's structures, which a learned potential proposed, and with B3LYP-D4's vibrations. Any CCSD(T) is Psi4 1.11's DLPNO, with MP2's correction to the basis limit and ωB97M-V's solvation. The separate reactants are the cluster alone, and the etchant with its waters, each at 1 mol/L but for water, which is pure. Every method's barrier is along the path whose top is the lowest found by ωB97M-V, though it may start from a minimum beside that path, and every method's highest free energy is on that same path, which needn't be the lowest by the other methods. These calculations missed their check against measurements. ωB97M-V's barriers are 13 kJ/mol (17%) off on average for molecules in water, and order 49 of 53 clearly different pairs rightly, but its differences are about as far off as the measured ones are large. Against films' etch rates it's 27 kJ/mol (30%) off for Si, Ge and their compounds, and 44 (54%) too low for metals' oxides. It orders only 24 of 35 clear pairs of films rightly, and wrongly makes nitride faster than silica in dilute HF, and Ge slower than Si in H₂O₂.", {"for": ["OH⁻", "H₃O⁺ (hydrolysis)", "water, helped by H₃PO₄"], "about": "Water's own path also runs in such a bath, so a barrier above water's doesn't mean that this etchant slows the step."}, {"for": ["HF with H₃O⁺"], "about": "The etchant's parts start together, and the cost of bringing them together from a dilute bath is left out."}], "members": [{"member": "water", "ωB97M-V": 79.1, "PBE0-D3(BJ)": 70.8, "r²SCAN-D4": 62.2, "LC-ωPBE-D3(BJ)": 71.6, "ωB97M-V in C-PCM": 84.2}, {"member": "OH⁻", "ωB97M-V": 54.9, "PBE0-D3(BJ)": 53.6, "r²SCAN-D4": 46.1, "LC-ωPBE-D3(BJ)": 57.1, "ωB97M-V in C-PCM": 55.7}, {"member": "H₃O⁺ (hydrolysis)", "ωB97M-V": 29.8, "PBE0-D3(BJ)": 29.3, "r²SCAN-D4": 26.7, "LC-ωPBE-D3(BJ)": 32.0, "ωB97M-V in C-PCM": 22.2}, {"member": "HF", "ωB97M-V": 30.3, "PBE0-D3(BJ)": 38.1, "r²SCAN-D4": 27.6, "LC-ωPBE-D3(BJ)": 35.4, "ωB97M-V in C-PCM": 30.5}, {"member": "F⁻", "ωB97M-V": 72.2, "PBE0-D3(BJ)": 70.6, "r²SCAN-D4": 59.9, "LC-ωPBE-D3(BJ)": 75.2, "ωB97M-V in C-PCM": 70.1}, {"member": "HF₂⁻", "ωB97M-V": 62.7, "PBE0-D3(BJ)": 63.8, "r²SCAN-D4": 53.5, "LC-ωPBE-D3(BJ)": 66.3, "ωB97M-V in C-PCM": 69.5}, {"member": "HF with H₃O⁺", "ωB97M-V": -9.1, "PBE0-D3(BJ)": -6.5, "r²SCAN-D4": -14.0, "LC-ωPBE-D3(BJ)": -9.8, "ωB97M-V in C-PCM": -14.8}, {"member": "H₃PO₄", "ωB97M-V": 33.5, "PBE0-D3(BJ)": 30.5, "LC-ωPBE-D3(BJ)": 30.2, "ωB97M-V in C-PCM": 32.0}, {"member": "water, helped by H₃PO₄", "ωB97M-V": 41.4, "PBE0-D3(BJ)": 33.8, "r²SCAN-D4": 27.5, "LC-ωPBE-D3(BJ)": 31.4, "ωB97M-V in C-PCM": 50.4}]}, {"quantity": "the free energy of the whole reaction with the neutral reagent, between separate molecules with no explicit water at 25 °C, in kJ/mol", "methods_and_checks": ["Each cluster is a free molecule, whose name gives the bond that breaks after a dash, or as atoms 1 and 2 of its SMILES, and one step's rate isn't a film's etch rate. The functionals' values are def2-TZVPD single points by PySCF 2.15.1, in SMD water unless another continuum is named, on B3LYP-D4's structures, which a learned potential proposed, and with B3LYP-D4's vibrations. Any CCSD(T) is Psi4 1.11's DLPNO, with MP2's correction to the basis limit and ωB97M-V's solvation. The separate reactants are the cluster alone, and the etchant with its waters, each at 1 mol/L but for water, which is pure.", "Against eight measured equilibria, ωB97M-V's net reactions are 28 kJ/mol (109%) too favourable for the four in which HF replaces a borate's OH, and 6 (47%) off on average for the rest.", {"for": ["HF"], "about": "Against the NBS tables (Wagman et al., J. Phys. Chem. Ref. Data 11, Suppl. 2, 1982), ωB97M-V in SMD hydrates a lone HF 14 kJ/mol (43%) too weakly, and a water 4 kJ/mol (16%) too strongly, which by itself makes the side with HF too high."}], "members": [{"member": "water", "ωB97M-V": -32.6, "PBE0-D3(BJ)": -25.2, "r²SCAN-D4": -31.7, "LC-ωPBE-D3(BJ)": -26.3, "CCSD(T)": -32.7, "ωB97M-V in C-PCM": -38.9}, {"member": "HF", "ωB97M-V": -66.8, "PBE0-D3(BJ)": -58.0, "r²SCAN-D4": -67.9, "LC-ωPBE-D3(BJ)": -59.3, "CCSD(T)": -67.8, "ωB97M-V in C-PCM": -70.7}, {"member": "H₃PO₄", "ωB97M-V": -25.2, "PBE0-D3(BJ)": -18.2, "r²SCAN-D4": -23.3, "LC-ωPBE-D3(BJ)": -20.7, "CCSD(T)": -26.9, "ωB97M-V in C-PCM": -33.3}], "agreement": {"margin": 4.0, "all methods": {"on_each_member's_sign": {"agree": 3, "disagree": 0}, "on_each_pair's_order": {"agree": 3, "disagree": 0}}, "PBE0-D3(BJ) against ωB97M-V": {"on_each_member's_sign": {"agree": 3, "disagree": 0}, "on_each_pair's_order": {"agree": 3, "disagree": 0}, "mean_difference": 7.73, "mean_absolute_difference_as_percent_of_the_mean_size": 18.6, "mean_absolute_difference_in_changes_between_members_as_percent_of_their_mean_size": 4.3}, "r²SCAN-D4 against ωB97M-V": {"on_each_member's_sign": {"agree": 3, "disagree": 0}, "on_each_pair's_order": {"agree": 3, "disagree": 0}, "mean_difference": 0.567, "mean_absolute_difference_as_percent_of_the_mean_size": 3.1, "mean_absolute_difference_in_changes_between_members_as_percent_of_their_mean_size": 7.2}, "LC-ωPBE-D3(BJ) against ωB97M-V": {"on_each_member's_sign": {"agree": 3, "disagree": 0}, "on_each_pair's_order": {"agree": 3, "disagree": 0}, "mean_difference": 6.1, "mean_absolute_difference_as_percent_of_the_mean_size": 14.7, "mean_absolute_difference_in_changes_between_members_as_percent_of_their_mean_size": 7.2}, "CCSD(T) against ωB97M-V": {"on_each_member's_sign": {"agree": 3, "disagree": 0}, "on_each_pair's_order": {"agree": 3, "disagree": 0}, "mean_difference": -0.933, "mean_absolute_difference_as_percent_of_the_mean_size": 2.2, "mean_absolute_difference_in_changes_between_members_as_percent_of_their_mean_size": 3.8}, "ωB97M-V in C-PCM against ωB97M-V": {"on_each_member's_sign": {"agree": 3, "disagree": 0}, "on_each_pair's_order": {"agree": 3, "disagree": 0}, "mean_difference": -6.1, "mean_absolute_difference_as_percent_of_the_mean_size": 14.7, "mean_absolute_difference_in_changes_between_members_as_percent_of_their_mean_size": 10.1}}}]}